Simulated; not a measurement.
{"formula": "Ag2ZnSnS4", "space_group": "I-42m", "property": "point defect", "of": {"defect": "N on S's site"}, "method": {"name": "DD-RSH-CAM supercell at one k-point, with the atoms held where r²SCAN left them after a search in PBEsol, and corrected for its size", "program": "VASP 6.6.1, with our DFT code for the band gap and the permittivities, and pydefect 0.10.1 for the correction", "known_error": "Four deep acceptors' levels were 0.4 to 1.2 eV deeper than measured."}, "notes": ["Charges from +1 to −1 were calculated, in a supercell of 48 atoms whose images lie 10.6 Å apart. There, at one mean-value k-point, away from Γ, VASP relaxed seven defect structures with PBEsol, and then, with r²SCAN, the best at each charge that the defect held. A relaxation stops, often at its first step in the second functional, once it is predicted to gain under 4 meV more in the first or 8 meV in the second, and that gain is counted. One that runs out of steps may have up to 50 meV left. The size correction (after Kumagai and Oba) uses a static permittivity of 8.8 to 10.3 by axis.", "Only the nearest neighbours are listed, so longer bonds may be left out.", "The remaining notes are on the crystal's structure and ground state.", "A real form can lie above another if it is made at high pressure or temperature. DFT can also misrank two forms, as r²SCAN puts rutile above anatase, and hcp Co above bcc.", "r²SCAN puts Cu's and Ag's filled d levels too high, so such a compound's gap is typically 0.6 to 1.1 eV too narrow, and can close."], "caution": "Some of these results are doubtful; see the notes after them.", "values": {"host_band_gap_eV": 1.77, "stable_charges": [0, -1], "transition_levels": [{"charges": "0/-1", "above_valence_band_eV": 1.01, "below_conduction_band_eV": 0.76}]}, "structure": {"cell": {"a": 5.482, "c": 12.202}, "sites": [["Ag", "4d", 0, 0.5, 0.25], ["Zn", "2a", 0, 0, 0], ["Sn", "2b", 0, 0, 0.5], ["S", "8i", 0.2442, 0.2442, 0.1145]], "relaxed_in": "r²SCAN", "starting_structure": "a calculated one from the Materials Project"}, "ground_state": {"method": "r²SCAN", "program": "our DFT code", "energy_above_hull_meV_per_atom": 20, "magnetic_order": "none"}, "notes_on_the_results": {"notes": ["VASP then ran DD-RSH-CAM on three of the defect's structures and on the perfect cell, with the atoms held. Those are the states that were stable in r²SCAN or might become so, and the hybrid hasn't tested any other charge. The valence-band top is the perfect cell's highest level, moved by r²SCAN's step from its k-point to the true top, and the gap of 1.8 eV is DD-RSH-CAM's by our DFT code. These values leave out spin–orbit coupling, which narrows the ground state's gap by 0.02 eV. DD-RSH-CAM's share of exact exchange falls from 100% at short range to 14% at long range, which is the inverse of the crystal's electronic permittivity, and is half way between at 0.4 Å.", "As the Fermi level rises through the gap, the defect's charge goes from 0 to −1. (0/−1) lies 1.01 eV above the valence-band top and 0.76 eV below the conduction-band bottom. No positive state was found to be stable in the gap.", "Counting from the valence-band top, the study from r²SCAN's energies, in HSE06's gap of 1.3 eV, has (0/−1) at 0.84 eV. That puts (0/−1) 0.50 eV below HSE06's conduction-band bottom.", "At a charge of −1, it has 1 Zn at 1.94 Å, 1 Sn at 2.00 Å and 2 Ag at 2.23 Å, where S had 1 Zn at 2.35 Å, 1 Sn at 2.43 Å and 2 Ag at 2.55 Å. At a charge of 0, with one unpaired electron and 58% of the atoms' spin on one N, it has 1 Zn at 2.00 Å, 1 Sn at 2.07 Å and 2 Ag at 2.17 Å, where S had 1 Zn at 2.35 Å, 1 Sn at 2.43 Å and 2 Ag at 2.55 Å, and lies 0.3 Å off the site.", "At a charge of 0, DD-RSH-CAM leaves a force of 0.7 eV/Å, net of any in the perfect cell, on an atom, so that state might gain up to some tenths of an eV by relaxing.", "The remaining notes are on the crystal's structure and ground state.", "The crystal lies 20 meV per atom above another structure of this formula, one from Alexandria in space group I-4."]}, "run_times": {"this_property": ["Our DFT code, r²SCAN DFPT permittivity and Born charges with their ground state (8 atoms, 200 k-points, 600-point k-mesh for the density and further k-points of its own for the field's response): 2.7 min on 4 vCPUs (AMD EPYC 9R45).", "Our DFT code, RPA@r²SCAN dielectric matrix at one q-point with its ground state (8 atoms, 4 k-points, 765 empty bands, 150 eV screening cutoff): 13 s on 16 vCPUs (AMD EPYC).", "Our DFT code, DD-RSH-CAM single point (8 atoms, 75 k-points): 32 s on 16 vCPUs (AMD EPYC).", "Our DFT code, DD-RSH-CAM's screened stand-in single point with band energies (8 atoms, 75 k-points, bands at 1 k-point): 46 s on 16 vCPUs (AMD EPYC).", "Our DFT code, HSE06 single point with band energies (8 atoms, 75 k-points, bands at 1 k-point): 33 s on 16 vCPUs (AMD EPYC).", "Our DFT code, r²SCAN single point with band energies (8 atoms, 147 k-points, bands at 4 k-points): 6 s on 4 vCPUs (AMD EPYC).", "Our DFT code, r²SCAN DFPT Γ-point phonons, permittivity and Born charges with their ground state (8 atoms, 200 k-points, 600-point k-mesh for the density and further k-points of its own for the field's response): 5.3 min on 4 vCPUs (Intel Xeon 6975P-C).", "pydefect, finite-size charge corrections, 12 runs: 2 to 4 s each on 4 vCPUs (AMD EPYC), summing to 31 s.", "Its runs, timed or not, include those on the perfect crystal, and the semilocal search for the defect's structures."]}}